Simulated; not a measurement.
{"formula": "BaNi3V2O8(OH)2", "space_group": "R-3m", "property": "surface energy and band edges", "of": {"face": "(0 0 0 1)", "termination": "half a plane of BaO2, with H at 1.52 Å beneath it as cut"}, "method": {"name": "r²SCAN+U (U = 2.4 eV on Ni and 1 eV on V) on a slab, with HSE06 for the band edges that are marked so", "program": "dft", "known_error": "Magnets with a gap are untested, and on ten faces of other crystals ionisation energies were on average 0.8 eV too low in r²SCAN and 0.4 eV off in HSE06, and up to 1.7 and 1.1 too low. No slab in those tests had a U."}, "notes": ["The slab was started in the crystal's magnetic order, and no other was tried at the face.", "The moments are sizes, for each element's outermost atoms, however deep those lie. Each is within a sphere whose radius is about 0.4 of its atom's shortest bond, so a change in that bond at the face changes the value by that alone.", "The cut leaves half of one plane on each side, and a face that ends in a whole plane can have very different values.", "The cut breaks 10.1 Ba–O (2.84 Å) bonds per nm², besides 10.1 Ba–O (3.37 to 3.40 Å) and 6.7 O–H (1.61 Å) contacts, for the two new faces together.", "With a U, the d or f electrons at a face may have several states, and no other was sought.", "The slab is bare and stoichiometric. A learned potential (PET-OMat) chose its cut and starting positions, from which r²SCAN+U relaxed it, with its middle held. A reconstruction may have been missed.", "The remaining notes are on the crystal's structure and ground state.", "In our tests on oxides of divalent Mn or Ni, the gap in r²SCAN with a U was mostly too narrow, by up to 1.8 eV.", "r²SCAN+U can choose the wrong magnetic order, or give one to a crystal that really has none."], "structure": {"cell": {"a": 5.868, "c": 20.981}, "sites": [["Ba", "3a", 0, 0, 0], ["Ni", "9d", 0.5, 0, 0.5], ["V", "6c", 0, 0, 0.4153], ["O", "6c", 0, 0, 0.2123], ["O", "6c", 0, 0, 0.336], ["O", "18h", 0.1632, 0.8368, 0.5593], ["H", "6c", 0, 0, 0.2592]], "relaxed_in": "r²SCAN+U (U = 2.4 eV on Ni and 1 eV on V)", "starting_structure": "a calculated one from the Materials Project", "slab": {"atoms": 108, "thickness_A": 21.0, "surface_cell": {"a": 5.87, "b": 10.16, "gamma": 90.0}}}, "values": {"surface_energy_J_per_m2": 0.69, "ionisation_energy_eV": 5.23, "electron_affinity_eV": 2.5, "ionisation_energy_hse06_eV": 5.88, "electron_affinity_hse06_eV": 2.05, "gap_at_face_eV": 2.73, "tensile_surface_stress_averaged_over_directions_N_per_m": 0.1, "outer_atoms_move_out_from_slab_middle_A": {"O": -0.06, "Ba": -0.38}, "moment_within_spheres_of_topmost_atoms_μB": {"Ni": 1.67}, "their_moment_within_spheres_in_the_crystal_μB": {"Ni": 1.67}}, "ground_state": {"method": "r²SCAN+U", "program": "dft", "energy_above_hull_meV_per_atom": 0, "magnetic_order": "antiferromagnetic"}, "notes_on_the_results": {"notes": ["The remaining notes are on the crystal's structure and ground state.", "The crystal's relaxation began in space group C2/m with 18 atoms in the primitive cell, and ended within 0.03 Å of the higher symmetry of space group R-3m."]}, "run_times": {"this_property": ["The learned potential PET-OMat, first guess at the structure, which DFT may not use (36 atoms): 11 s on 4 vCPUs (Intel Xeon).", "The learned potential PET-OMat, screening and relaxations of candidate slabs, 5 runs: from 8 s (at most 96 atoms) to 23 min (at most 200 atoms, 9 faces) on 16 vCPUs, summing to 35 min.", "r²SCAN+U relaxation in a fixed cell, 6 runs (spin-polarised, cell with vacuum): from 99 s (72 atoms, 6 k-points, 6 steps) to 11 min (216 atoms, 4 k-points, 7 steps) on 16 vCPUs (AMD EPYC), summing to 32 min.", "r²SCAN+U single point, 15 runs (spin-polarised): from 27 s (36 atoms, 36 k-points) to 9.2 min (216 atoms, 4 k-points, cell with vacuum) on 16 vCPUs (AMD EPYC), summing to 52 min.", "r²SCAN+U single point (216 atoms, 25 k-points, spin-polarised, cell with vacuum): 49 min on 32 vCPUs (Intel Xeon).", "r²SCAN+U single point with band energies, 4 runs (spin-polarised): from 16 s (36 atoms, 18 k-points, bands at 1 k-point) to 21 min (216 atoms, 4 k-points, bands at 14 k-points, cell with vacuum) on 16 vCPUs (AMD EPYC), summing to 35 min.", "HSE06 single point with band energies (36 atoms, 18 k-points, bands at 3 k-points, spin-polarised): 2.6 min on 16 vCPUs (AMD EPYC).", "HSE06 single point, 3 runs (spin-polarised, cell with vacuum): from 5.3 min (72 atoms, 6 k-points) to 31 min (144 atoms, 4 k-points) on 16 vCPUs (AMD EPYC), summing to 43 min.", "Together these used 79 vCPU-hours.", "These runs were for 4 cuts of its faces together."]}}